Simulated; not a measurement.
{"formula": "Ag2NiFeF7", "space_group": "Imma", "property": "band gap", "method": {"name": "HSE06, without phonons or spin–orbit coupling", "program": "dft", "known_error": "In our tests on 44 magnetic insulators of 3d metals, HSE06 missed the measured gap, mostly an edge of absorption, by 0.7 eV on average, and was usually too wide."}, "notes": ["The least direct gap is taken within one spin.", "Excitations within a partly filled d shell can absorb light far below this gap.", "Coordinates of k are in the reciprocal axes of the conventional cell.", "The remaining notes are on the crystal's structure and ground state.", "r²SCAN+U can choose the wrong magnetic order, or give one to a crystal that really has none."], "caution": "The crystal's structure or ground state is in some doubt; see the notes after the results.", "values": {"band_gap_eV": 2.53, "gap_type": "between opposite spins", "valence_top_at": "Γ", "conduction_bottom_at": "zone-boundary point k = (0, 1, 0)", "least_direct_gap_eV": 2.6, "least_direct_gap_at": "zone-boundary point k = (0, 1, 0)", "sizes_of_the_largest_moments_within_atomic_spheres_μB": {"Fe": 4.1, "Ni": 1.74, "F": 0.14}}, "structure": {"cell": {"a": 7.43, "b": 10.344, "c": 7.557}, "sites": [["Ag", "4a", 0, 0, 0], ["Ag", "4c", 0.25, 0.25, 0.25], ["Ni", "4b", 0, 0, 0.5], ["Fe", "4d", 0.25, 0.25, 0.75], ["F", "4e", 0, 0.25, 0.8381], ["F", "8h", 0, 0.0964, 0.272], ["F", "16j", 0.1968, 0.1198, 0.5771]], "relaxed_in": "r²SCAN+U (U = 2.4 eV on Ni and 2.5 eV on Fe)", "starting_structure": "a calculated one from the Materials Project"}, "ground_state": {"method": "r²SCAN+U", "program": "dft", "energy_above_hull_meV_per_atom": 9, "band_gap_eV": 1.22, "magnetic_order": "ferrimagnetic"}, "notes_on_the_results": {"notes": ["The valence top is in the majority spin, and the conduction bottom in the other.", "The remaining notes are on the crystal's structure and ground state.", "A non-collinear magnetic order, of which none was calculated, is likely to be lower."]}, "run_times": {"this_property": ["HSE06 single point with band energies (22 atoms, 3×3×3 k-mesh, bands at 5 k-points, spin-polarised): 1.7 min on 16 vCPUs (Intel Xeon)."]}}